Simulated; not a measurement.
{"formula": "La2FeIr2", "space_group": "Immm", "property": "electric field gradients and quadrupole couplings", "method": {"name": "r²SCAN", "program": "dft", "known_error": "These runs use the DFT code's usual PAW data, as the ground state did."}, "notes": ["The gradients are for atoms at rest. Vzz is the tensor's principal value of largest size. A coupling is the size of eQVzz/h, for the isotope's tabulated quadrupole moment Q (Stone, IAEA, INDC(NDS)-0833, 2021).", "Spin–orbit coupling is left out, which can move the gradients at and beside Ir. In our tests it moved some heavy elements' by next to nothing, and Bi's in Bi₂Se₃ by over half.", "The gradients are those of the magnetic state, whose order, uneven filling of the orbitals or slight distortion can give a site a gradient or an asymmetry that the structure's symmetry forbids. Where it makes a site's atoms differ, the largest is given. An NQR line leaves out the hyperfine field of that order, which would split it.", "The remaining notes are on the crystal's structure and ground state.", "r²SCAN puts the magnetic metals Cr, Fe and Co too low in energy beside many of their compounds, so one that has been made can seem unstable, most of all where that element is among its competing phases.", "r²SCAN can give a metal moments that are too large, or that the real one lacks, and can choose the wrong order."], "caution": "Some of these results are doubtful; see the notes after them.", "structure": {"cell": {"a": 4.164, "b": 5.902, "c": 8.898}, "sites": [["La", "4i", 0, 0, 0.3039], ["Fe", "2b", 0, 0.5, 0.5], ["Ir", "4g", 0, 0.2464, 0]], "relaxed_in": "r²SCAN", "starting_structure": "a calculated one from the Alexandria database"}, "values": {"sites": {"La": {"Vzz_1e21_V_per_m2": 8.44, "asymmetry": 0.71, "isotope": "139La", "quadrupole_coupling_size_MHz": 42.0, "highest_NQR_line_MHz": 8.53}, "Fe": {"Vzz_1e21_V_per_m2": -5.36, "asymmetry": 0.89}, "Ir": {"Vzz_1e21_V_per_m2": 28.8, "asymmetry": 0.82, "Vzz_axis": "along c", "isotope": "191Ir", "quadrupole_coupling_size_MHz": 569, "highest_NQR_line_MHz": 315}}}, "ground_state": {"method": "r²SCAN", "program": "dft", "energy_above_hull_meV_per_atom": 63, "magnetic_order": "antiferromagnetic"}, "notes_on_the_results": {"notes": ["By Löwdin's projections in the DFT code, Ir's d orbitals hold 8.11 electrons, and dxy + dx²−y² − (dxz + dyz)/2 − dz² is −0.11, with z along the axis of Vzz. These counts move charge from anions to cations, so they compare only between sites with like neighbours, and to about 0.03 electron. A positive imbalance makes Vzz more positive, but uneven p orbitals, which aren't counted, often outweigh it.", "The gradient at Ir is less sure than the known error says.", "At La and Fe, a coarser mesh of k-points may change the gradient by up to a quarter, or by 0.04 × 10²¹ V/m² where it is small.", "Where the asymmetry is near 1, Vzz's sign and axis say little."]}, "run_times": {"this_property": ["r²SCAN single point with electric field gradients (10 atoms, 1,960 k-points, spin-polarised): 5.3 min on 16 vCPUs (Intel Xeon).", "r²SCAN single point with electric field gradients on a coarser k-mesh as a check (10 atoms, 968 k-points, spin-polarised): 2.0 min on 16 vCPUs (Intel Xeon).", "r²SCAN single point (10 atoms, 432 k-points, spin-polarised): 70 s on 16 vCPUs (AMD EPYC).", "Together these used 2.3 vCPU-hours."]}}